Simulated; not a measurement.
{"formula": "ScMg14Ag", "space_group": "P4/mmm", "property": "orbital make-up of the electronic states", "method": {"name": "r²SCAN, with Löwdin's projections of the states", "program": "our DFT code", "known_error": "In our tests on 61 crystals, our DFT code and VASP agreed within 0.05 eV on a centre and 1 point on a share nine times in ten, but another choice of orbitals often changes a share by 10 to 60% of itself, and typically moves a centre by 0.1 eV, or by 0.3 for an early metal's d and 0.7 for a metal's p."}, "notes": ["Our DFT code projects the states on free atoms' orbitals, made orthogonal by Löwdin's method, and our own script averages over energy, so counts and shares are approximate.", "A shell's centre is the mean energy of the middle 80% of its filled states, over all its element's atoms, and its marks are the means around their 10% and 90% points. Its count includes its share of the bonds, so a formally empty shell has one too.", "Energies are from the Fermi level, and states are counted down to −12 eV, or −17 for Sc 3d. A shell may have gaps between its marks, so its centre is a mean and needn't be a level. Weight in a distant band can pull a mark far out, and the centre too.", "Densities of states are of both spins, and are converged to about 5%, except beside narrow peaks and in dips. Those at the Fermi level are averaged over about 0.1 eV, so beside a steep edge they take in its tail.", "The d shell of Sc is wide enough to take in part of the neighbours' states, so its weight in the filled states and at the Fermi level can be too high."], "caution": "Some of these results are doubtful; see the notes after them.", "structure": {"cell": {"a": 7.167, "c": 6.83}, "sites": [["Sc", "1a", 0, 0, 0], ["Mg", "1b", 0, 0, 0.5], ["Mg", "1d", 0.5, 0.5, 0.5], ["Mg", "2e", 0, 0.5, 0.5], ["Mg", "2f", 0, 0.5, 0], ["Mg", "8r", 0.2596, 0.2596, 0.2408], ["Ag", "1c", 0.5, 0.5, 0]], "relaxed_in": "r²SCAN", "starting_structure": "a calculated one from the Alexandria database"}, "values": {"filled_shells": {"Sc 3d": {"electrons_per_atom": 2.4, "centre_eV": -1.0, "lower_mark_eV": -2.8, "upper_mark_eV": -0.2}, "Ag 4d": {"electrons_per_atom": 9.9, "centre_eV": -5.35, "lower_mark_eV": -5.5, "upper_mark_eV": -4.8}}, "states_at_the_fermi_level_per_eV_per_atom": 0.37, "mean_states_per_eV_per_atom_in_ranges_from_the_fermi_level": {"−1.5 to 0 eV": 0.4, "−0.3 to 0 eV": 0.4, "0 to 0.3 eV": 0.4, "0 to 1.5 eV": 0.53}, "shares_at_the_fermi_level_percent": {"Sc 3d": 23, "the rest": 77}, "states_at_the_fermi_level_per_eV_per_atom_of_its_element": {"Sc 3d": 1.35, "Ag 4d": 0.023}}, "ground_state": {"method": "r²SCAN", "program": "our DFT code", "energy_above_hull_meV_per_atom": 33, "magnetic_order": "none"}, "notes_on_the_results": {"notes": ["Within 1.5 eV of the Fermi level the density of states, per eV and atom and averaged over about 0.1 eV, is highest (0.69) at +1.00 eV. Within 1.5 eV of the Fermi level it is lowest (0.34) at −0.40 eV.", "The rest of the states lies in shells that aren't named, such as most elements' outer s, or in no orbital, as between the atoms. At the Fermi level it is so large that the named shells are a poor description. Most metals' empty p shells aren't projected on, so their neighbours' counts and shares take in part of that weight.", "The remaining notes are on the crystal's structure and ground state.", "The crystal's relaxation moved far from the starting structure."]}, "run_times": {"this_property": ["Our DFT code, r²SCAN single point with density of states (16 atoms, 5×5×5 k-mesh, 810-point k-mesh for the density of states): 17 s on 16 vCPUs (AMD EPYC)."]}}